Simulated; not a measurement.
{"material": "Bi₂Te₂Se on ZrS₃", "family": "stacked monolayers of unlike semiconductors", "design": {"first": "ZrS3", "second": "Bi2Te2Se"}, "what": "The band offsets of one monolayer on another. The barrier for an electron is the second sheet's conduction edge less the first's, and for a hole the first's valence edge less the second's. Where a sheet's two faces are of different elements, the one named last faces the other sheet. A polar sheet's free structure may be given either way up. No sheet's stability was tested. Structures are Cartesian, in Å.", "method": "The programs are VASP 6.6.1 (our patched build r9) and our DFT code, both without spin polarisation. Each free sheet is relaxed in r²SCAN+rVV10 in VASP, within its structure type, after a rough relaxation in PBEsol. Its band edges against the vacuum are from HSE06 in VASP, plus a shift by spin–orbit coupling. Its r²SCAN edges, which are given for comparison, are also VASP's, without the coupling. For ZrS₃, the spin–orbit shift is from r²SCAN in VASP. For Bi₂Te₂Se, the spin–orbit shift is the difference between HSE06's bands with and without the coupling, in our DFT code. That sheet's bands are then interpolated onto a finer k-mesh, with the help of r²SCAN's bands with the coupling, also from our DFT code. A slightly strained common cell gives the spacing, the binding and the dipole that joining makes, which is added to the offsets. The stack is relaxed in r²SCAN+rVV10 in VASP, with no dipole correction, and then in our DFT code, with a dipole correction, to forces of 0.03 eV/Å. Its binding and dipole are from single points in r²SCAN+rVV10 in our DFT code, with a dipole correction and without spin–orbit coupling. The common cell stands for a twisted or incommensurate stack, on which the spacing and binding depend. The sheets' mixing of states and screening of each other are left out, as are excitons, and an alloy is one ordered cell. The check against measurements used only VASP, with spin–orbit shifts from r²SCAN, so the steps in our DFT code are untested against measurement.", "check_against_measurements": {"summary": "No barrier for electrons was scored against a measurement in this family. Five between dichalcogenides of Mo, W or Pt were missed by 0.07 eV on average (Baranowski 2017, Li 2021, Catanzaro 2023, Zhao 2024, Zhang 2025). The one that was found for another sheet, from MoS₂ into BN, is converted from two measurements for holes that disagree (Xing 2020, Huberich 2026), and the calculation is 1.3 eV under their mean. The barrier for holes failed its check, mostly through doubtful measurements that it missed by up to 2.8 eV, as from WSe₂ into SnS₂ (Zribi 2019). It was 0.4 to 0.5 eV too small into BN from three dichalcogenides (Ulstrup 2019, Sushko 2020, Magorrian 2022), and 0.4 too large from MoSe₂ into PbI₂ (Xiao 2020). From WS₂ into GaS it is 0.97 eV, against 0.58 for stoichiometric GaS and 0.92 for a sulphur-poor film (Lu 2021). The least change below is a guess from those misses. No binding energy was checked.", "properties": {"barrier for electrons": {"bar": "unchecked", "least_change_taken_as_resolved": "0.6 eV"}}, "failed": {"barrier for holes": "an error in a change of 1.12 eV, against a bar of 0.35 and 1.07 for predicting no change, mostly through three doubtful measurements among nine"}}, "caution": "Some of these results are doubtful; see the notes after them.", "first": {"name": "ZrS3", "formula": "ZrS3", "structure_type": "chains of trigonal prisms, like ZrSe₃", "edges_against_the_facing_vacuum_eV": {"r2SCAN": {"valence": -6.283, "conduction": -4.78}, "HSE06": {"valence": -6.617, "conduction": -4.6}, "HSE06_with_spin_orbit_shift": {"valence": -6.613, "conduction": -4.6}}, "edges_in_this_cell's_zone": ["0.24 Å⁻¹ from Γ", "Γ"], "gap_eV": 2.013, "least_direct_gap_eV": 2.033, "vacuum_rise_from_far_to_facing_side_eV": -0.0, "before_relaxing": {"symbols": ["Zr", "Zr", "S", "S", "S", "S", "S", "S"], "cell": [[3.676942, 0.0, 0.0], [0.0, 5.219255, 0.0], [0.0, 0.0, 19.914611]], "positions": [[2.757707, 0.743109, 11.330891], [0.919236, 3.323566, 8.58372], [0.919236, 4.903999, 12.865038], [0.919236, 0.728393, 9.471279], [2.757707, 3.338282, 10.443332], [0.919236, 1.761316, 12.914611], [2.757707, 2.305359, 7.0], [2.757707, 4.381931, 7.049573]]}, "relaxed": {"symbols": ["Zr", "Zr", "S", "S", "S", "S", "S", "S"], "cell": [[3.635424, 0.0, 0.0], [0.0, 5.155382, 0.0], [0.0, 0.0, 19.916545]], "positions": [[2.726569, 0.718008, 11.340712], [0.908857, 3.298899, 8.575833], [0.908857, 4.837023, 12.907882], [0.908857, 0.720564, 9.472277], [2.726569, 3.296344, 10.444268], [0.908857, 1.74495, 12.916545], [2.726569, 2.271957, 7.0], [2.726569, 4.335267, 7.008663]]}}, "second": {"name": "Bi2Te2Se", "formula": "Bi2Te2Se", "structure_type": "five planes, like Bi₂Te₃", "edges_against_the_facing_vacuum_eV": {"r2SCAN": {"valence": -5.644, "conduction": -4.463}, "HSE06": {"valence": -5.813, "conduction": -4.451}, "HSE06_with_spin_orbit_shift": {"valence": -5.609, "conduction": -5.103}}, "edges_in_this_cell's_zone": ["0.14 Å⁻¹ from Γ", "Γ"], "gap_eV": 0.506, "least_direct_gap_eV": 0.747, "vacuum_rise_from_far_to_facing_side_eV": 0.0, "before_relaxing": {"symbols": ["Te", "Bi", "Se", "Bi", "Te"], "cell": [[4.5, 0.0, 0.0], [-2.25, 3.897114, 0.0], [0.0, 0.0, 19.19308]], "positions": [[0.0, 0.0, 7.0], [0.0, 2.598076, 8.5], [2.25, 1.299038, 9.59654], [0.0, 0.0, 10.69308], [0.0, 2.598076, 12.19308]]}, "relaxed": {"symbols": ["Te", "Bi", "Se", "Bi", "Te"], "cell": [[4.287766, 0.0, 0.0], [-2.143883, 3.713314, 0.0], [0.0, 0.0, 21.246226]], "positions": [[0.0, 0.0, 7.0], [0.0, 2.475543, 8.760946], [2.143883, 1.237771, 10.623113], [-0.0, 0.0, 12.48528], [0.0, 2.475543, 14.246226]]}}, "alignment": "type I, with both carriers lowest in Bi₂Te₂Se", "barriers_from_first_into_second_eV": {"electron": -0.488, "hole": -1.019}, "stack": {"principal_strains": [[0.0269, -0.007], [0.0071, -0.0249]], "spacing_A": 3.476, "rigid_binding_meV_per_A2": 14.71, "rise_of_second_sheet_by_the_dipole_eV": 0.015, "before_relaxing": {"symbols": ["Zr", "Zr", "S", "S", "S", "S", "S", "S", "Zr", "Zr", "S", "S", "S", "S", "S", "S", "Zr", "Zr", "S", "S", "S", "S", "S", "S", "Zr", "Zr", "S", "S", "S", "S", "S", "S", "Zr", "Zr", "S", "S", "S", "S", "S", "S", "Zr", "Zr", "S", "S", "S", "S", "S", "S", "Zr", "Zr", "S", "S", "S", "S", "S", "S", "Zr", "Zr", "S", "S", "S", "S", "S", "S", "Zr", "Zr", "S", "S", "S", "S", "S", "S", "Te", "Bi", "Se", "Bi", "Te", "Te", "Bi", "Se", "Bi", "Te", "Te", "Bi", "Se", "Bi", "Te", "Te", "Bi", "Se", "Bi", "Te", "Te", "Bi", "Se", "Bi", "Te", "Te", "Bi", "Se", "Bi", "Te", "Te", "Bi", "Se", "Bi", "Te", "Te", "Bi", "Se", "Bi", "Te", "Te", "Bi", "Se", "Bi", "Te", "Te", "Bi", "Se", "Bi", "Te", "Te", "Bi", "Se", "Bi", "Te"], "cell": [[11.127473, 0.0, 0.0], [0.413052, 15.457435, 0.0], [0.0, 0.0, 30.654771]], "positions": [[2.801045, 0.717604, 11.340712], [1.015394, 3.297041, 8.575833], [1.056472, 4.834299, 12.907882], [0.946534, 0.720158, 9.472277], [2.869904, 3.294487, 10.444268], [0.973893, 1.743967, 12.916545], [2.842546, 2.270677, 7.0], [2.897651, 4.332825, 7.008663], [2.938729, 5.870082, 11.340712], [1.153078, 8.449519, 8.575833], [1.194156, 9.986777, 12.907882], [1.084219, 5.872637, 9.472277], [3.007589, 8.446966, 10.444268], [1.111577, 6.896446, 12.916545], [2.98023, 7.423156, 7.0], [3.035335, 9.485304, 7.008663], [3.076413, 11.02256, 11.340712], [1.290762, 13.601998, 8.575833], [1.331841, 15.139255, 12.907882], [1.221903, 11.025115, 9.472277], [3.145273, 13.599444, 10.444268], [1.249261, 12.048924, 12.916545], [3.117915, 12.575634, 7.0], [3.173019, 14.637782, 7.008663], [6.510203, 0.717604, 11.340712], [4.724552, 3.297041, 8.575833], [4.76563, 4.834299, 12.907882], [4.655692, 0.720158, 9.472277], [6.579062, 3.294487, 10.444268], [4.68305, 1.743967, 12.916545], [6.551704, 2.270677, 7.0], [6.606809, 4.332825, 7.008663], [6.647887, 5.870082, 11.340712], [4.862236, 8.449519, 8.575833], [4.903314, 9.986777, 12.907882], [4.793376, 5.872637, 9.472277], [6.716746, 8.446966, 10.444268], [4.820735, 6.896446, 12.916545], [6.689388, 7.423156, 7.0], [6.744493, 9.485304, 7.008663], [6.785571, 11.02256, 11.340712], [4.99992, 13.601998, 8.575833], [5.040998, 15.139255, 12.907882], [4.931061, 11.025115, 9.472277], [6.854431, 13.599444, 10.444268], [4.958419, 12.048924, 12.916545], [6.827072, 12.575634, 7.0], [6.882177, 14.637782, 7.008663], [10.219361, 0.717604, 11.340712], [8.433709, 3.297041, 8.575833], [8.474788, 4.834299, 12.907882], [8.36485, 0.720158, 9.472277], [10.28822, 3.294487, 10.444268], [8.392208, 1.743967, 12.916545], [10.260862, 2.270677, 7.0], [10.315966, 4.332825, 7.008663], [10.357045, 5.870082, 11.340712], [8.571393, 8.449519, 8.575833], [8.612472, 9.986777, 12.907882], [8.502534, 5.872637, 9.472277], [10.425904, 8.446966, 10.444268], [8.529892, 6.896446, 12.916545], [10.398546, 7.423156, 7.0], [10.453651, 9.485304, 7.008663], [10.494729, 11.02256, 11.340712], [8.709078, 13.601998, 8.575833], [8.750156, 15.139255, 12.907882], [8.640218, 11.025115, 9.472277], [10.563588, 13.599444, 10.444268], [8.667577, 12.048924, 12.916545], [10.53623, 12.575634, 7.0], [10.591335, 14.637782, 7.008663], [8.74066, 12.816992, 23.654771], [8.003684, 10.474956, 21.893825], [6.36777, 12.348586, 20.031658], [8.74066, 12.816992, 18.169491], [8.003684, 10.474956, 16.408545], [9.639598, 8.601328, 23.654771], [8.902622, 6.259292, 21.893825], [7.266708, 8.132921, 20.031658], [9.639598, 8.601328, 18.169491], [8.902622, 6.259292, 16.408545], [10.538536, 4.385664, 23.654771], [9.801559, 2.043628, 21.893825], [8.165646, 3.917257, 20.031658], [10.538536, 4.385664, 18.169491], [9.801559, 2.043628, 16.408545], [4.731856, 14.222214, 23.654771], [3.99488, 11.880178, 21.893825], [2.358966, 13.753807, 20.031658], [4.731856, 14.222214, 18.169491], [3.99488, 11.880178, 16.408545], [5.630794, 10.00655, 23.654771], [4.893818, 7.664514, 21.893825], [3.257904, 9.538143, 20.031658], [5.630794, 10.00655, 18.169491], [4.893818, 7.664514, 16.408545], [6.529732, 5.790885, 23.654771], [5.792756, 3.44885, 21.893825], [4.156842, 5.322479, 20.031658], [6.529732, 5.790885, 18.169491], [5.792756, 3.44885, 16.408545], [7.42867, 1.575221, 23.654771], [7.104746, 14.690621, 21.893825], [5.05578, 1.106815, 20.031658], [7.42867, 1.575221, 18.169491], [7.104746, 14.690621, 16.408545], [1.62199, 11.411771, 23.654771], [0.885014, 9.069735, 21.893825], [10.376574, 10.943364, 20.031658], [1.62199, 11.411771, 18.169491], [0.885014, 9.069735, 16.408545], [2.520928, 7.196107, 23.654771], [1.783952, 4.854071, 21.893825], [11.275512, 6.7277, 20.031658], [2.520928, 7.196107, 18.169491], [1.783952, 4.854071, 16.408545], [3.419866, 2.980443, 23.654771], [2.68289, 0.638407, 21.893825], [1.046976, 2.512036, 20.031658], [3.419866, 2.980443, 18.169491], [2.68289, 0.638407, 16.408545], [0.31, 0.17, 23.654771], [11.11355, 13.285399, 21.893825], [9.477636, 15.159028, 20.031658], [0.31, 0.17, 18.169491], [11.11355, 13.285399, 16.408545]]}, "relaxed": {"symbols": ["Zr", "Zr", "S", "S", "S", "S", "S", "S", "Zr", "Zr", "S", "S", "S", "S", "S", "S", "Zr", "Zr", "S", "S", "S", "S", "S", "S", "Zr", "Zr", "S", "S", "S", "S", "S", "S", "Zr", "Zr", "S", "S", "S", "S", "S", "S", "Zr", "Zr", "S", "S", "S", "S", "S", "S", "Zr", "Zr", "S", "S", "S", "S", "S", "S", "Zr", "Zr", "S", "S", "S", "S", "S", "S", "Zr", "Zr", "S", "S", "S", "S", "S", "S", "Te", "Bi", "Se", "Bi", "Te", "Te", "Bi", "Se", "Bi", "Te", "Te", "Bi", "Se", "Bi", "Te", "Te", "Bi", "Se", "Bi", "Te", "Te", "Bi", "Se", "Bi", "Te", "Te", "Bi", "Se", "Bi", "Te", "Te", "Bi", "Se", "Bi", "Te", "Te", "Bi", "Se", "Bi", "Te", "Te", "Bi", "Se", "Bi", "Te", "Te", "Bi", "Se", "Bi", "Te", "Te", "Bi", "Se", "Bi", "Te"], "cell": [[11.127473, 0.0, 0.0], [0.413052, 15.457435, 0.0], [0.0, 0.0, 30.690853]], "positions": [[2.795918, 0.720429, 11.351871], [1.007551, 3.294283, 8.58151], [1.061562, 4.806576, 12.817546], [0.94387, 0.723479, 9.498487], [2.864125, 3.294136, 10.430727], [0.93838, 1.740824, 12.926773], [2.865691, 2.253951, 7.032102], [2.855899, 4.32314, 7.028972], [2.920895, 5.873882, 11.317593], [1.152059, 8.452487, 8.559488], [1.243356, 9.956812, 12.822726], [1.071428, 5.878642, 9.468352], [3.006013, 8.449116, 10.408977], [1.065972, 6.873015, 12.921086], [3.010583, 7.414931, 7.010055], [3.002962, 9.484642, 7.009853], [3.093487, 11.023432, 11.321836], [1.293485, 13.607273, 8.582056], [1.358633, 15.12899, 12.889665], [1.232199, 11.031821, 9.471593], [3.146716, 13.603353, 10.434061], [1.243825, 12.024214, 12.908194], [3.154927, 12.573135, 7.033381], [3.144324, 14.642207, 7.034768], [6.504313, 0.714429, 11.348001], [4.716945, 3.289754, 8.578487], [4.770964, 4.879399, 12.912177], [4.650443, 0.716785, 9.498449], [6.568652, 3.292145, 10.433006], [4.645028, 1.769625, 12.888496], [6.577474, 2.251538, 7.032185], [6.564872, 4.320862, 7.026644], [6.632297, 5.867512, 11.31728], [4.861117, 8.446563, 8.560034], [4.949498, 10.020633, 12.922181], [4.7811, 5.865123, 9.467421], [6.713821, 8.447475, 10.410625], [4.772927, 6.94576, 12.808904], [6.723244, 7.412244, 7.013749], [6.711249, 9.481825, 7.010677], [6.801223, 11.018552, 11.324863], [5.003032, 13.603183, 8.584641], [5.065986, 15.157808, 12.923212], [4.941742, 11.019821, 9.47261], [6.860919, 13.600591, 10.434547], [4.952813, 12.087821, 12.829279], [6.863535, 12.57177, 7.033296], [6.85019, 14.640825, 7.034429], [10.216088, 0.726257, 11.348405], [8.425138, 3.291435, 8.579545], [8.496492, 4.851949, 12.887316], [8.361072, 0.71981, 9.497046], [10.277403, 3.296965, 10.430978], [8.336909, 1.757381, 12.892816], [10.287057, 2.255515, 7.032493], [10.274081, 4.324616, 7.029794], [10.340259, 5.879473, 11.320778], [8.570599, 8.449839, 8.563524], [8.674817, 9.972858, 12.845896], [8.491244, 5.869793, 9.46852], [10.427955, 8.450898, 10.411093], [8.468486, 6.920394, 12.848952], [10.429349, 7.417406, 7.010972], [10.417737, 9.486963, 7.012677], [10.509734, 11.030352, 11.322145], [8.71273, 13.605882, 8.581732], [8.795824, 15.145607, 12.900759], [8.649669, 11.029093, 9.472528], [10.56797, 13.605867, 10.436109], [8.643936, 12.041293, 12.897966], [10.573736, 12.574915, 7.030874], [10.56077, 14.644236, 7.033625], [8.688865, 12.836723, 23.660139], [7.968257, 10.486201, 21.89275], [6.362926, 12.357015, 20.015181], [8.764514, 12.817155, 18.126292], [8.038949, 10.452794, 16.387701], [9.574545, 8.613718, 23.6652], [8.87292, 6.262894, 21.889887], [7.258443, 8.127016, 20.020346], [9.667698, 8.592967, 18.160366], [8.98159, 6.244536, 16.387537], [10.489036, 4.396183, 23.657595], [9.781775, 2.045996, 21.876342], [8.179356, 3.905556, 19.999338], [10.587951, 4.36943, 18.142212], [9.877363, 2.034579, 16.333928], [4.687604, 14.241234, 23.659243], [3.962137, 11.892783, 21.886851], [2.360052, 13.75509, 20.004859], [4.759851, 14.217029, 18.116585], [4.029099, 11.852119, 16.366639], [5.567988, 10.022759, 23.664482], [4.860779, 7.672274, 21.892954], [3.241803, 9.546114, 20.02303], [5.645404, 10.001183, 18.161533], [4.955773, 7.656915, 16.37851], [6.472307, 5.800597, 23.658721], [5.770443, 3.450463, 21.880397], [4.164261, 5.31505, 20.00635], [6.565012, 5.773202, 18.137282], [5.87361, 3.435324, 16.329419], [7.387779, 1.592026, 23.653665], [7.080463, 14.698834, 21.88024], [5.071622, 1.102103, 19.994138], [7.469931, 1.563945, 18.101077], [7.150435, 14.66466, 16.329432], [1.56385, 11.432958, 23.664558], [0.849941, 9.082197, 21.89863], [10.36449, 10.953418, 20.020172], [1.631133, 11.40671, 18.13188], [0.929047, 9.043504, 16.375427], [2.459512, 7.207799, 23.663555], [1.759516, 4.85578, 21.888349], [11.277356, 6.721997, 20.016456], [2.556093, 7.185318, 18.149919], [1.86357, 4.844428, 16.363731], [3.375854, 2.990362, 23.655177], [2.661572, 0.641024, 21.876485], [1.071328, 2.500229, 19.998119], [3.473565, 2.965278, 18.114541], [2.745127, 0.621197, 16.332793], [0.26821, 0.188144, 23.656097], [11.085743, 13.297799, 21.881963], [9.48882, 15.164586, 20.000846], [0.342953, 0.161174, 18.109588], [11.149586, 13.267786, 16.335432]]}}, "notes_on_the_results": {"warnings": ["One barrier is too near zero for this method to settle the type of alignment."]}, "run_times": ["HSE06 bands of a free sheet in our DFT code, on 12×12 k-points (5 atoms): 20 s on 16 vCPUs (Intel Xeon).", "HSE06 bands of a free sheet with spin–orbit coupling in our DFT code, on 12×12 k-points (5 atoms): 940 s on 16 vCPUs (Intel Xeon).", "r²SCAN bands of a free sheet with spin–orbit coupling in our DFT code, on 24×24 k-points (5 atoms): 44 s on 16 vCPUs (AMD EPYC).", "relaxation in r²SCAN+rVV10, in our DFT code (127 atoms): 104 s on 16 vCPUs (AMD EPYC).", "single point in r²SCAN+rVV10, in our DFT code, 3 runs (55 to 127 atoms): 32 to 64 s each on 16 vCPUs (AMD EPYC)."]}